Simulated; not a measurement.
{"formula": "Rb3K3SrI8", "space_group": "R-3m", "property": "lattice thermal conductivity", "of": {"temperature_K": 600}, "method": {"name": "the phonons' Boltzmann equation with three-phonon, four-phonon and isotope scattering, and wave-like tunnelling between branches, on forces from r²SCAN+rVV10", "program": "The DFT code, phono3py 4.13 and FourPhonon 1.3, with our own scripts for the force constants", "known_error": "In our tests near 300 K, some in PBEsol, crystals that were too anharmonic for this method or had imaginary modes came out at 0.3 to 4 times the measured value."}, "notes": ["Rb and K are ordered here on sites with like surroundings, over which a real sample may mix them at random. The conductivity is the ordered model's. Scattering by disorder is left out, so the disordered alloy's may be several times lower, above all where it mixes unlike masses.", "An element's sites are numbered in the order in which the structure lists them.", "Wavevectors q are in the reciprocal axes of the conventional cell.", "The values leave out spin–orbit coupling.", "The remaining notes are on the crystal's structure and ground state.", "The gap of a halide in r²SCAN+rVV10 is typically 25 to 35% too narrow, by our tests.", "With spin–orbit coupling a gap in r²SCAN+rVV10 is usually too narrow, so it needn't be nearer the real one than the gap without."], "caution": "Some of these results are doubtful; see the notes after them.", "structure": {"cell": {"a": 9.978, "c": 25.168}, "sites": [["Rb", "9d", 0.5, 0, 0.5], ["K", "9e", 0.5, 0, 0], ["Sr", "3a", 0, 0, 0], ["I", "6c", 0, 0, 0.2542], ["I", "18h", 0.1568, 0.8432, 0.0746]], "relaxed_in": "r²SCAN+rVV10", "starting_structure": "a calculated one from the Alexandria database"}, "values": {"conductivity_W_per_m_K": null}, "ground_state": {"method": "r²SCAN+rVV10", "program": "dft", "energy_above_hull_meV_per_atom": 13, "magnetic_order": "none"}, "notes_on_the_results": {"notes": ["The conductivity isn't settled, since in displacements as large as thermal motion's at 600 K the cubic forces are 46.5% of the harmonic ones, and we trust force constants of the lattice at rest only up to 30%. The fitted force constants give no imaginary phonon.", "Its phonons' widths are on average 14.3% of their frequencies, where we trust this perturbation theory only up to 8%. Without four-phonon scattering, whose calculated rates are unsure once they are so high, the mean width would be 6.4%. The solution itself came to 0.41 W/(m K), as a mean over directions. That and the figures below may be far off, and count as no values. In our tests, crystals that were too anharmonic mostly came out at 0.4 to 0.9 times their measured conductivities, but CuI at 4 times. The force constants were fitted to the forces in 84 randomly displaced supercells, with Born charges found by perturbation theory with r²SCAN.", "By direction, the solution came to 0.37 W/(m K) in the plane of a and b, and 0.48 along c.", "The heat capacity is 0.86 MJ/(m³ K). In displacements as large as classical thermal motion's, the cubic forces are 47% of the harmonic ones. The strongest bonds set that figure, which says little of a loosely held atom. Over all the modes, most of which carry little heat, the phonons' widths are on average 14.3% of their frequencies, and would be 6.4% without four-phonon scattering. Four-phonon collisions make 26% of the scattering of those that carry the heat.", "Half of the heat is carried by phonons below 24 cm⁻¹, and nine tenths below 54, in a spectrum that reaches 142. Half is carried by free paths of over 3.9 nm, in modes that hold 3.9% of the heat capacity. Half is carried by phonons that are faster than 1.1 km/s, and half by those that live longer than 3.5 ps. These medians follow whichever modes still carry the heat, so more scattering can raise them.", "By frequency, in steps of 10 cm⁻¹ from zero, the shares of the heat are 13, 26, 20, 17, 10, 9 and 3%, with 2% above 70. By branch, counted from the lowest at each wavevector, the first 6 carry 23, 16, 13, 5, 4 and 3%, and the other 39 together 36%.", "These are the 8 modes with the largest shares of the heat on this mesh of 441 wavevectors, each with its number of equivalent wavevectors, its frequency, speed and lifetime, and their joint share: branch 2 at q = (0, 1/7, 1/3), ×6, 7 cm⁻¹, 1.0 km/s, 56 ps, 2.7%; branch 3 at q = (0, 0, 1/3), ×2, 10 cm⁻¹, 2.2 km/s, 33 ps, 2.5%; branch 1 at q = (0, 1/7, 1/3), ×6, 7 cm⁻¹, 0.94 km/s, 39 ps, 1.6%; branch 1 at q = (1/7, 0, 1/3), ×6, 9 cm⁻¹, 1.7 km/s, 12 ps, 1.6%; branch 2 at q = (1/7, 0, 0), ×6, 8 cm⁻¹, 1.8 km/s, 8.5 ps, 1.6%; branch 1 at q = (1/7, 0, 0), ×6, 7 cm⁻¹, 1.6 km/s, 11 ps, 1.6%; branch 3 at q = (1/7, 0, 1/3), ×6, 16 cm⁻¹, 2.1 km/s, 7.3 ps, 1.6%; branch 2 at q = (1/7, 1/7, 1/3), ×12, 14 cm⁻¹, 1.9 km/s, 5.3 ps, 1.5%. The modes nearest Γ also stand for the longer waves that the mesh misses, so their shares, and those of the lowest frequencies, depend on the mesh. The four-phonon rates are sampled at random, so the lifetime and share of a mode that is scattered mostly that way can be far off.", "It would be 28% higher without four-phonon scattering, the same with one isotope of each element, and 1% lower by relaxation times, which treat every collision as resisting the flow. Tunnelling between modes gives 36% of it, or 0.15 W/(m K), which is left out of the shares of the heat above. Our own correction for the longest sound waves, which phono3py's mesh samples poorly, gives 5% of the conductivity. In grains of 100 nm, whose walls scatter every phonon, it is 0.39 W/(m K), or 95% as much. That includes 0.15 W/(m K) of tunnelling, which was calculated again with the walls' scattering added to the modes' widths. Of the heat in those grains, tunnelling aside, half is carried below 26 cm⁻¹ and nine tenths below 55, and the lowest three branches carry 49%. With tunnelling, the conductivity within such a grain is 0.36 W/(m K) along a, 0.36 along b and 0.44 along c. Tunnelling isn't calculated again for the mean values without four-phonon scattering and with one isotope of each element, but is held at 0.15 W/(m K).", "By the fitted force constants, the lowest optical mode at Γ is 24 cm⁻¹, moving the atoms mostly perpendicular to c, with 59% of its kinetic energy on I (59% on I2) and 35% on Rb; and the lowest mode of the waves that double the cell, at q = (0, 1/2, 1), is 14 cm⁻¹, moving the atoms mostly perpendicular to c, with 64% of its kinetic energy on I (46% on I2 and 18% on I1), 26% on Rb and 10% on K. Under 40 cm⁻¹ the fit can be off by tens of cm⁻¹, and can hide a weak instability. A mode can be low because its atoms are heavy, so these shares needn't show which atom is held most loosely.", "At 600 K its phonons are strongly damped. Heat then also shifts their frequencies, which is left out, and can change the value by a third or more.", "A separate calculation of its harmonic spectrum, by frozen waves, found no imaginary mode at its own wavevectors."]}, "run_times": {"this_property": ["Drawing of randomly displaced supercells: 2 s on 4 vCPUs (AMD EPYC).", "r²SCAN+rVV10 single point, 88 runs: from 6 s (45 atoms, 2 k-points) to 69 s (75 atoms, 4 k-points) on 16 vCPUs, summing to 37 min.", "r²SCAN DFPT permittivity and Born charges with their ground state (15 atoms, 16 k-points, further k-points of its own for the field's response): 40 s on 16 vCPUs (Intel Xeon).", "phono3py and FourPhonon, phonon Boltzmann transport with three-phonon scattering and randomly sampled four-phonon processes, after a fit of force constants to given forces (15 atoms, 441 three-phonon q-points): 3.2 min on 16 vCPUs (AMD EPYC).", "Together these used 11 vCPU-hours."]}}